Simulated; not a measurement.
{"formula": "PbS", "space_group": "Pnma", "property": "Seebeck coefficient against doping and temperature", "of": {"carriers": "electrons"}, "method": {"name": "Boltzmann equation at a constant relaxation time, on r²SCAN's bands with spin–orbit coupling and without rVV10", "program": "The DFT code and BoltzTraP2 26.3.1", "known_error": "In our only tests with gaps over 1 eV in r²SCAN, on three oxides and TiCoSb, whose gaps reach 2.2 eV, it fell short of all 14 measured coefficients, typically by a third. Our checks add no k-points between the lines that a note describes, so a value can occasionally be off by several times what they show, above all where many bands cross near an edge, as in a supercell."}, "notes": ["Each mass is that of one parabolic band with as many electrons and the same conductivity or Seebeck coefficient. Those are of the electrons alone, and count the undoped crystal's own among them.", "The values without an axis are for grains of all orientations side by side.", "While one sign of carrier conducts, the coefficient depends on how the relaxation time changes with energy, and not on its length. The second set of values has scattering in proportion to the density of states, which in doped crystals missed measurements by more, nearly always falling short, and sometimes had the wrong sign.", "Doping only moves the Fermi level in the static crystal's bands, which is crude at 10²¹ per cm³. Phonon drag and polarons are left out, and whether the crystal can be so doped or so heated isn't calculated.", "The remaining notes are on the crystal's structure and ground state.", "Without spin–orbit coupling, the gap in r²SCAN+rVV10 of a compound of Pb, Bi or Po can be far wider than the real one, as it is in PbTe and Bi₂Te₃.", "With spin–orbit coupling a gap in r²SCAN+rVV10 is usually too narrow, so it needn't be nearer the real one than the gap without."], "caution": "Some of these results are doubtful; see the notes after them.", "structure": {"cell": {"a": 11.773, "b": 4.202, "c": 4.236}, "sites": [["Pb", "4c", 0.1254, 0.25, 0.137], ["S", "4c", 0.3566, 0.25, 0.0793]], "relaxed_in": "r²SCAN+rVV10", "starting_structure": "a calculated one from the Materials Project"}, "values": {"net_doping_per_cm3": [1e+18, 1e+19, 1e+20, 1e+21], "seebeck_coefficient_microvolt_per_K": {"300 K": [-433, -248, -111, -59], "600 K": [-570, -376, -203, -98], "900 K": [-632, -459, -273, -128]}, "seebeck_coefficient_with_scattering_by_density_of_states_microvolt_per_K": {"300 K": [-348, -161, -53, -15], "600 K": [-463, -269, -107, -42], "900 K": [-523, -344, -164, -68]}, "seebeck_coefficient_by_axis_microvolt_per_K": {"a": {"300 K": [-452, -267, -130, -75], "600 K": [-614, -419, -245, -118], "900 K": [-695, -504, -315, -143]}, "b": {"300 K": [-429, -243, -105, -31], "600 K": [-549, -354, -176, -66], "900 K": [-584, -422, -235, -100]}, "c": {"300 K": [-421, -235, -97, -38], "600 K": [-542, -346, -172, -71], "900 K": [-578, -420, -235, -106]}}, "conductivity_over_relaxation_time_1e18_per_ohm_m_s": {"300 K": [0.084, 0.82, 7.2, 57], "600 K": [0.072, 0.71, 6.7, 56], "900 K": [0.066, 0.64, 6.2, 54]}, "conductivity_over_relaxation_time_by_axis_1e18_per_ohm_m_s": {"a": {"300 K": [0.072, 0.72, 7.4, 100], "600 K": [0.078, 0.78, 8.1, 100], "900 K": [0.088, 0.87, 8.9, 100]}, "b": {"300 K": [0.098, 0.95, 8.1, 38], "600 K": [0.077, 0.76, 6.8, 36], "900 K": [0.062, 0.59, 5.5, 35]}, "c": {"300 K": [0.082, 0.79, 6.2, 29], "600 K": [0.06, 0.59, 5.1, 28], "900 K": [0.048, 0.45, 4.1, 27]}}, "undoped_seebeck_coefficient_microvolt_per_K": {"600 K": -69, "900 K": -115}, "undoped_seebeck_coefficient_with_scattering_by_density_of_states_microvolt_per_K": {"600 K": -192, "900 K": -189}, "undoped_seebeck_coefficient_by_axis_microvolt_per_K": {"a": {"600 K": -749, "900 K": -621}, "b": {"600 K": 116, "900 K": 82}, "c": {"600 K": 170, "900 K": 132}}, "undoped_conductivity_over_relaxation_time_1e18_per_ohm_m_s": {"600 K": 0.00023, "900 K": 0.015}, "undoped_conductivity_over_relaxation_time_by_axis_1e18_per_ohm_m_s": {"a": {"600 K": 0.00016, "900 K": 0.014}, "b": {"600 K": 0.00029, "900 K": 0.018}, "c": {"600 K": 0.00024, "900 K": 0.015}}, "undoped_carriers_of_each_sign_per_cm3": {"600 K": 1700000000000000.0, "900 K": 1.4e+17}, "fermi_level_above_the_conduction_band_bottom_eV": {"300 K": [-0.06, 0.01, 0.11, 0.32], "600 K": [-0.19, -0.07, 0.07, 0.3], "900 K": [-0.36, -0.18, 0.01, 0.28]}, "conductivity_mass_in_electron_masses": {"300 K": [0.34, 0.34, 0.39, 0.5], "600 K": [0.39, 0.4, 0.42, 0.51], "900 K": [0.44, 0.44, 0.46, 0.52]}, "seebeck_mass_in_electron_masses": {"300 K": [0.63, 0.67, 0.88, 2.0], "600 K": [0.91, 0.93, 1.1, 1.8], "900 K": [1.2, 1.2, 1.3, 1.6]}, "highest_power_factor_over_relaxation_time_1e10_W_per_m_K2_s": {"300 K": 20, "600 K": 54, "900 K": 88}, "doping_at_that_power_factor_per_cm3": {"300 K": 1e+21, "600 K": 1e+21, "900 K": 1e+21}, "seebeck_coefficient_at_that_power_factor_microvolt_per_K": {"300 K": -59, "600 K": -98, "900 K": -130}, "with_a_coefficient_of_at_least_100_microvolt_per_K": {"highest_power_factor_over_relaxation_time_1e10_W_per_m_K2_s": {"300 K": 8.9, "600 K": 54}, "doping_at_that_power_factor_per_cm3": {"300 K": 1e+20, "600 K": 1e+21}, "seebeck_coefficient_at_that_power_factor_microvolt_per_K": {"300 K": -105, "600 K": -100}}, "gap_of_these_bands_eV": 1.06}, "ground_state": {"method": "r²SCAN+rVV10", "program": "dft", "energy_above_hull_meV_per_atom": 14, "magnetic_order": "none"}, "notes_on_the_results": {"notes": ["The undoped crystal's own electrons and holes change the coefficient by 10 μV/K or more up to 10¹⁸ per cm³ at 900 K, and the second set's often at heavier doping and lower temperature too. Those values hang on the gap, and on giving electrons and holes the same relaxation time. r²SCAN usually makes a gap too narrow. HSE06 gives these bands a gap of 1.31 eV.", "The bands have a gap of 1.06 eV, against a gap of 1.47 eV without spin–orbit coupling.", "Within 0.3 eV of their bottom, the conduction bands have minima at a point near k = (0, 0, 0.4) (2 valleys), at a point near k = (0, 0.38, 0) (2 valleys, 0.06 eV higher) and at a point near k = (0, 0.5, 0.1) (2 valleys, 0.20 eV higher). Here k is in the reciprocal axes of the conventional cell. Valleys with a barrier of under 15 meV between them count as one. Where two bands cross, the interpolation can make the crossing look like a valley.", "The sums count the calculated bands' states within 1.2 eV of the band edges, with BoltzTraP2's limit on the Fermi function's argument (fd._FD_XMAX) set to 60. For the second set, our script finds the mean squared velocity at each energy in bins of 0.005 meV, on up to eight randomly shifted k-meshes.", "BoltzTraP2 interpolated the bands from 2,082 k-points that symmetry leaves distinct, and misses further points near the edges by about 1 meV. The crystal's lattice planes lie up to 11.8 Å apart, so each k-point near a band edge was put on a line of 16 across the zone, at right angles to those planes. As a check, the sums were repeated with lines of half as many, and with a Fourier series that is smoother from one line to the next, each time with other random shifts. That changes the given tables of Seebeck coefficients and conductivities by 2% or less, with a coefficient's size taken as at least 86 μV/K and at most 500.", "The undoped values hang on the gap, and the coefficient above all on the assumption that electrons and holes have the same relaxation time. At 600 K they hold only for a perfect crystal, since a real one's defects can outnumber so few carriers. At 300 K so few carriers cross the gap that they aren't given.", "The highest power factor is sought among the dopings of 10¹⁷ to 10²¹ per cm³ that give the coefficient the carriers' own sign, and leave the Fermi level within 0.5 eV of the gap. At 300 and 600 K it is still rising at one of those limits. At 300 and 600 K its coefficient is under 100 μV/K in size, so the carriers' own conduction of heat would leave a poor thermoelectric.", "The remaining notes are on the crystal's structure and ground state.", "Started from a learned potential's guess instead, DFT relaxes the crystal into another form, with space group Fm-3m and 26.22 Å³ per atom, which is 14 meV per atom lower.", "The crystal lies 14 meV per atom above another structure of this formula, a measured one (COD 9013402) in space group Fm-3m."]}, "run_times": {"this_property": ["r²SCAN single point, 2 runs (8 atoms): 7 s (50 k-points) and 10 s (196 k-points) on 4 vCPUs (AMD EPYC).", "r²SCAN single point with band energies, 2 runs (8 atoms, 50 k-points): 8 s (bands at 20 k-points) and 15 s (bands at 91 k-points) on 4 vCPUs (AMD EPYC).", "r²SCAN+SOC single point with band energies, 10 runs (8 atoms, 50 k-points): from 11 s (bands at 48 k-points) to 2.6 min (bands at 237 k-points) on 16 vCPUs, summing to 10 min.", "BoltzTraP2, band interpolation and Boltzmann transport, 3 runs (8 atoms, 8 bands): from 25 s (1,084 irreducible k-points) to 63 s (2,082 irreducible k-points) on 4 vCPUs (AMD EPYC), summing to 2.5 min.", "BoltzTraP2, band interpolation and search for valleys (8 atoms, 8 bands, 432 irreducible k-points): 3 s on 4 vCPUs (AMD EPYC).", "Together these used 3.0 vCPU-hours."]}}